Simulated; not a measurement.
{"formula": "Y12ZrIn3", "space_group": "P4/mmm", "property": "relaxed structure and formation energy", "method": {"name": "r²SCAN", "program": "dft", "known_error": "On alloys and other crystals with few anions or none in our tests, it missed measured formation enthalpies by 0.05 eV per atom and volumes by 1.5% on average. Its competing phases and elements may have used any of our builds. Put on one zero, their energies agreed within 0.13 meV per atom in nine of ten, but about one magnetic run in fifty ended in another state."}, "notes": ["A learned potential took the relaxation's first steps, and DFT finished it. No distortion of lower symmetry was looked for, except any that an order of spins or orbitals brings, so the crystal may be unstable against one.", "The hull is built from a list of measured and predicted phases of these elements, in the same method. Most of those were relaxed by a learned potential and then loosely by DFT, which in a few left the potential's cell as it was.", "In our tests the cohesive energies of 22 transition metals missed by 0.4 eV per atom on average, and a compound carries its elements' errors in proportion.", "The states at the Fermi level are averaged over about 0.1 eV.", "A label such as Y1 counts that element's sites, in the structure's order.", "The formation energy is relative to hcp Y (ferromagnetic in r²SCAN, unlike the real metal; the moments lower that metal by about 40 meV per Y atom), ω-Zr (lower in r²SCAN than its usual form) and tetragonal In.", "Our list of phases has no other structure of this formula, so none was compared.", "r²SCAN can give a metal moments that are too large, or that the real one lacks, and can choose the wrong order."], "values": {"formation_energy_eV_per_atom": -0.214, "energy_above_hull_meV_per_atom": 64, "cohesive_energy_eV_per_atom": 4.11, "band_gap_eV": 0.0, "states_at_fermi_level_per_eV_per_atom": 0.82, "unenhanced_sommerfeld_coefficient_mJ_per_K2_per_mol_of_atoms": 1.94, "density_g_per_cm3": 5.31, "volume_Å3_per_atom": 29.35, "magnetic_order": "ferrimagnetic", "kind_of_order_is_decided_in_this_method": true, "net_moment_μB_per_formula_unit": 3.19, "dimensions_of_bonding": 3, "is_polar": false, "nearest_neighbours_Å": {"Y–In": 3.43, "Y–Y": 3.44, "Y–Zr": 3.45}, "neighbours": {"Y1": "4 Zr at 3.45 Å and 8 Y at 3.49 Å [cuboctahedron]", "Y2, Y3 and Y5": "4 In at 3.43 to 3.45 Å and 8 Y at 3.44 to 3.50 Å [cuboctahedron]", "Y4": "8 Y (4 at 3.45, 2 at 3.49 and 2 at 3.50 Å), 2 Zr at 3.49 Å and 2 In at 3.50 Å [cuboctahedron]", "Zr": "12 Y (4 at 3.45 and 8 at 3.49 Å) [cuboctahedron]", "In1 and In2": "12 Y at 3.43 to 3.50 Å [cuboctahedron]"}, "lowest_mixture_of_other_formulas": [{"formula": "Y2In", "space_group": "P6_3/mmc", "share_of_atoms": 0.562, "formation_energy_eV_per_atom": -0.495, "structure_is_from": "the Materials Project"}, {"formula": "Y", "share_of_atoms": 0.375}, {"formula": "Zr", "share_of_atoms": 0.062}], "energy_above_that_mixture_meV_per_atom": 64}, "structure": {"cell": {"a": 4.872, "c": 19.78}, "sites": [["Y", "1a", 0, 0, 0], ["Y", "1b", 0, 0, 0.5], ["Y", "2g", 0, 0, 0.2537], ["Y", "4i", 0, 0.5, 0.1266], ["Y", "4i", 0, 0.5, 0.3763], ["Zr", "1c", 0.5, 0.5, 0], ["In", "1d", 0.5, 0.5, 0.5], ["In", "2h", 0.5, 0.5, 0.2539]], "relaxed_in": "r²SCAN", "before_relaxation": {"source": "a calculated one from the Alexandria database", "space_group": "P4/mmm", "cell": {"a": 4.855, "c": 19.696}, "sites": [["Y", "1a", 0, 0, 0], ["Y", "1b", 0, 0, 0.5], ["Y", "2g", 0, 0, 0.2525], ["Y", "4i", 0, 0.5, 0.1247], ["Y", "4i", 0, 0.5, 0.3759], ["Zr", "1c", 0.5, 0.5, 0], ["In", "1d", 0.5, 0.5, 0.5], ["In", "2h", 0.5, 0.5, 0.2537]]}}, "run_times": {"relaxation_and_ground_state": ["The learned potential PET-MAD, first guess at the structure, which DFT may not use (16 atoms): 9 s on 4 vCPUs (AMD EPYC).", "r²SCAN single point (16 atoms, 32 k-points, spin-polarised): 77 s on 4 vCPUs (AMD EPYC).", "r²SCAN single point, 9 runs (spin-polarised, light settings): from 4.9 min (32 atoms, 50 k-points) to 14 min (16 atoms, 98 k-points) on 16 vCPUs (AMD EPYC), summing to 81 min.", "r²SCAN relaxation (16 atoms, 98 k-points, spin-polarised, 4 steps): 36 s on 16 vCPUs (AMD EPYC).", "r²SCAN single point (16 atoms, 98 k-points, light settings): 20 s on 4 vCPUs (AMD EPYC).", "r²SCAN single point, 34 runs (16 atoms, spin-polarised): from 11 s to 98 s (both of those: 98 k-points, light settings) on 16 vCPUs (AMD EPYC), summing to 17 min.", "r²SCAN single point with band energies (16 atoms, 484 k-points, bands at 75 k-points, spin-polarised): 51 s on 16 vCPUs (AMD EPYC).", "Together these used 27 vCPU-hours."]}}